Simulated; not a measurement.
{"title": "On LaF₃(0001), one La atom takes 3 NH₂ in exchange for the surface's halide", "sort": "ligand exchange", "process": "A model of a step in thermal atomic layer etching. Materials and reagents are varied systematically, so this pair needn't be a known or workable etch.", "surface": "LaF₃(0001). The reacting atom is one of the top La atoms, chosen for its low coordination. It starts with 9 F as neighbours, of which no F is terminal.", "notation": "Each energy is that of its equation's right side less the left, so it's negative where energy is released. What isn't in square brackets is a gas.", "series": [{"series": "On fluorides and fluorinated surfaces, a metal atom takes 3 NH₂ in exchange for the surface's halide", "what_changes": "the surface", "here": "LaF₃(0001)"}, {"series": "On LaF₃(0001), one La atom takes 3 of an anionic ligand in exchange for the surface's halide", "what_changes": "the ligand", "here": "NH₂"}, {"series": "On LaF₃(0001), one La atom takes one NH₂ after another", "what_changes": "their number", "here": 3}, {"series": "On fluorides and fluorinated surfaces, a metal atom takes as many NH₂ as its valence", "what_changes": "the surface", "here": "LaF₃(0001)"}], "method": {"slab": "The slab was cut from the crystal, at r²SCAN+rVV10's lattice, as a stoichiometric and nonpolar one whose ending the learned potential PET-MAD chose. Both its sides were relaxed in r²SCAN+rVV10 before its lowest atoms were held. For this record DFT relaxed all but the 24 held atoms of the slab's 108 (La₂₇F₈₁), in a periodic cell of 12.39 by 12.39 Å at 60° (1.33 nm²) that is 30 Å high.", "dft": "Plane-wave PAW DFT in our DFT code, with a cutoff of 570 eV (around which the plane waves fade out), the Γ point alone, Gaussian smearing of 0.02 eV and a dipole correction. Each gas is one molecule in a box, at the same cutoff. Structures were converged on r²SCAN+rVV10's own forces, to 0.03 eV/Å unless a doubt says otherwise, by our optimiser, in which a learned potential only chooses the next point. Each energy is then a single point with a search for lower electronic states, magnetic ones included. The values in HSE06-D3(BJ), rev-vdW-DF2, RPBE and ωB97M-V are such single points on r²SCAN+rVV10's structures, and not those methods' own minima or saddles. RPBE has no dispersion term, so can put a state that dispersion binds, as it does a large adsorbed molecule, far too high.", "search": "Each changed surface was searched with the potential PET-MAD-S 1.6, learned from r²SCAN without spin, with D3(BJ) added, in 432 to 480 relaxations from random starts, short hot dynamics, ligands placed anew and hops of anions. Only forms in which every ligand is whole and bonded to the reacting atom, and no other metal atom has moved by over 1.6 Å, were counted. Those counts include a deeper search, from new starts and with more moves of anions, for the surface with 2 NH₂ on its La atom and 2 F fewer, the surface with 3 NH₂ on its La atom and 3 F fewer and the surface without its La atom and 3 F. The vacancy was also searched without the limit on moves, which gained 0.1 eV at most. Molecules' shapes and spins were searched with the learned potential OrbMol-v2. DFT relaxed the lowest one or few of each, and its own lowest is given. A lower form may exist.", "crystal": "The bulk crystal is LaF₃ in the space group P-3c1, relaxed in r²SCAN+rVV10, with a 4×4×3 mesh of k-points."}, "known_errors": ["This sort missed our check against the temperatures at which chlorosilanes and TiCl₄ begin to etch fluoride powders, which tests only an order. Over 17 cases, the energy of an atom's whole removal from one flat face in r²SCAN+rVV10 put 28 of 38 like pairs (74%) in the measured order, where the mark was 75% and chance gives 50%. Those cases rest on seven slabs, and no other ligand or sort of surface was tested.", "A search with twice the effort and another seed led DFT to a form of one of the changed surfaces over 0.1 eV lower in 11 of 46 repeated cases (by up to 1.33 eV). Those repeats were made without any deeper search. On halides, slabs with 1.5 to 2.1 times the atoms changed 12 cases' energies by 0.076 eV on average (2.1% of their mean size), and by at most 0.22. VASP, on the same structures and where it found the same total moments, changed 26 cases' energies by 0.035 eV on average (1.3% of their mean size), and by at most 0.18. A finer k-mesh changed 24 cases' energies by 0.007 eV on average (0.2% of their mean size), and by at most 0.08.", "With two or more ligands on the atom, one search alone can miss a far lower form. ", "Molecules and crystals passed our check of the changes between like cases, against measured or tabulated enthalpies, which include the vibrations that these energies lack. r²SCAN+rVV10's mean errors, with their shares of the enthalpies' mean size, were 0.17 eV (5%) for 19 sublimations of halides, 0.10 eV (9%) for 13 gaseous dimers and adducts, 0.31 eV (33%) for 9 gas reactions that each exchange two to four F for Cl (half of it from InF₃ alone) and 0.33 eV (35%) for 4 reactions that form gaseous acetylacetonates. In the first two groups its values mostly lie above the enthalpies. On r²SCAN+rVV10's structures the four shares were 4, 8, 50 and 52% in HSE06-D3(BJ); 11, 10, 39 and 46% in rev-vdW-DF2; 43, 42, 41 and 53% in RPBE; 4, 5, 35 and 24% in ωB97M-V.", "Energies are electronic ones, extrapolated to no smearing, with no zero-point, thermal or entropy terms and no spin–orbit coupling. They hold for this slab and coverage, and the slab's size wasn't varied for this case.", "These are differences between minima. No barrier was calculated, nor any decomposition of the ligands, and each gas is the one written molecule, though some would condense or form larger ones."], "values": [{"quantity": "energy to take up the last ligand from its acid", "definition": "[the surface with 2 NH₂ on its La atom and 2 F fewer] + NH₃ → [the surface with 3 NH₂ on its La atom and 3 F fewer] + HF", "eV": {"r²SCAN+rVV10": 1.84, "HSE06-D3(BJ)": 1.7, "rev-vdW-DF2": 1.75, "RPBE": 1.85, "ωB97M-V": 1.77}, "agreement": "The 4 methods with dispersion agree on the sign, and span 0.14 eV, or 8% of r²SCAN+rVV10's value. RPBE, without dispersion, has the same sign as r²SCAN+rVV10."}, {"quantity": "energy for the atom to leave with its ligands", "definition": "[the surface with 3 NH₂ on its La atom and 3 F fewer] → [the surface without its La atom and 3 F] + La(NH₂)₃", "eV": {"r²SCAN+rVV10": 6.02, "HSE06-D3(BJ)": 5.72, "rev-vdW-DF2": 5.13, "RPBE": 2.51, "ωB97M-V": 6.22}, "agreement": "The 4 methods with dispersion agree on the sign, and span 1.09 eV, or 18% of r²SCAN+rVV10's value. RPBE, without dispersion, has the same sign as r²SCAN+rVV10."}, {"quantity": "energy for the atom to leave as its plain halide", "definition": "[the starting surface] → [the surface without its La atom and 3 F] + LaF₃", "eV": {"r²SCAN+rVV10": 6.3, "HSE06-D3(BJ)": 5.88, "rev-vdW-DF2": 5.32, "RPBE": 3.04, "ωB97M-V": 6.5}, "agreement": "The 4 methods with dispersion agree on the sign, and span 1.18 eV, or 19% of r²SCAN+rVV10's value. RPBE, without dispersion, has the same sign as r²SCAN+rVV10."}, {"quantity": "energy of the whole removal from this site", "definition": "[the starting surface] + 3 NH₃ → [the surface without its La atom and 3 F] + La(NH₂)₃ + 3 HF", "eV": {"r²SCAN+rVV10": 11.08, "HSE06-D3(BJ)": 10.39, "rev-vdW-DF2": 9.99, "RPBE": 7.74, "ωB97M-V": 11.16}, "agreement": "The 4 methods with dispersion agree on the sign, and span 1.17 eV, or 11% of r²SCAN+rVV10's value. RPBE, without dispersion, has the same sign as r²SCAN+rVV10."}, {"quantity": "energy of the whole removal from the bulk crystal", "definition": "[one La atom's share of the bulk crystal] + 3 NH₃ → La(NH₂)₃ + 3 HF", "eV": {"r²SCAN+rVV10": 9.35, "HSE06-D3(BJ)": 8.93, "rev-vdW-DF2": 8.6, "RPBE": 7.08, "ωB97M-V": 9.39}, "agreement": "The 4 methods with dispersion agree on the sign, and span 0.79 eV, or 8% of r²SCAN+rVV10's value. RPBE, without dispersion, has the same sign as r²SCAN+rVV10."}], "notes": ["In the search for the surface with 2 NH₂ on its La atom and 2 F fewer, the learned potential met a form 0.16 eV below its own lowest, in which a ligand was no longer bonded to the reacting atom, and which DFT didn't calculate. That form was passed over, so the state may be metastable.", "In the search for the surface with 3 NH₂ on its La atom and 3 F fewer, the learned potential met a form 0.28 eV below its own lowest, in which a ligand was no longer bonded to the reacting atom, and which DFT didn't calculate. That form was passed over, so the state may be metastable."], "states": {"about": "All of these are r²SCAN+rVV10's, unless a key names another method. An atom's number is its place in the cell, and a bonded neighbour is any atom within about 1.3 times the sum of the covalent radii. A slab's gap and edges are those of the whole thin slab at its k-points, surface states and underside included, so they aren't the material's own. Where a molecule has no bound empty level, its LUMO is a state of its box. The dipole is the whole cell's, and is positive where its positive end is on top. Numbers differ from state to state. Positions are those of the reacting atom, its ligands and their bonded neighbours, or of the atoms around a vacancy, with the vacuum along +z.", "each": [{"state": "the starting surface", "formula": "La₂₇F₈₁", "bonded_neighbours_Å": {"La27": "9 F at 2.37 to 2.97"}, "bonds_that_tie_it_to_the_surface_Å": {"La27": [2.37, 2.41, 2.42, 2.43, 2.48, 2.49, 2.51, 2.59, 2.97]}, "bader_charges_e": {"La27": 2.39}, "gap_eV": {"r²SCAN+rVV10": 6.93, "HSE06-D3(BJ)": 9.03}, "band_edges_from_the_vacuum_eV": {"r²SCAN+rVV10": {"highest_filled": -8.97, "lowest_empty": -2.04}, "HSE06-D3(BJ)": {"highest_filled": -10.04, "lowest_empty": -1.01}}, "dipole_e_Å": 0.01, "positions_Å": "La27 4.07 2.27 14.47; F65 6.55 1.16 13.26; F75 4.26 2.13 12.07; F83 3.93 4.47 13.26; F84 1.91 1.52 13.26; F85 4.13 0.00 13.67; F86 2.06 3.58 15.10; F87 6.19 3.58 14.66; F98 5.65 0.96 15.67; F99 2.54 0.83 15.67"}, {"state": "the surface with 2 NH₂ on its La atom and 2 F fewer", "formula": "La₂₇N₂H₄F₇₉", "other_starts_relaxed_by_dft_lie_higher_by_eV": [0.0, 0.1, 0.1], "bonded_neighbours_Å": {"La27": "F85 2.39, F75 2.47, F86 2.50, F87 2.51, F83 2.56, F84 2.70, F65 2.79, N107 2.58, N110 2.60"}, "bonds_that_tie_it_to_the_surface_Å": {"La27": [2.39, 2.47, 2.5, 2.51, 2.56, 2.7, 2.79]}, "ligands'_bonds_to_metal_atoms_Å": ["NH₂: N107–La7 2.54, N107–La27 2.58", "NH₂: N110–La14 2.53, N110–La27 2.60"], "rise_from_its_starting_place_Å": 0.06, "bader_charges_e": {"La27": 2.31, "N107": -1.3, "N110": -1.3, "sum over the ligands": -1.34}, "gap_eV": {"r²SCAN+rVV10": 4.28, "HSE06-D3(BJ)": 5.8}, "dipole_e_Å": 0.17}, {"state": "the surface with 3 NH₂ on its La atom and 3 F fewer", "formula": "La₂₇N₃H₆F₇₈", "other_starts_relaxed_by_dft_lie_higher_by_eV": [0.0, 0.06, 0.1], "bonded_neighbours_Å": {"La27": "F96 2.47, F84 2.48, F86 2.49, F75 2.50, F85 2.54, F83 2.73, N109 2.61, N106 2.67, N112 2.72"}, "bonds_that_tie_it_to_the_surface_Å": {"La27": [2.47, 2.48, 2.49, 2.5, 2.54, 2.73]}, "ligands'_bonds_to_metal_atoms_Å": ["NH₂: N106–La7 2.63, N106–La19 3.08, N106–La27 2.67", "NH₂: N109–La14 2.54, N109–La27 2.61", "NH₂: N112–La22 2.54, N112–La27 2.72"], "rise_from_its_starting_place_Å": 0.08, "bader_charges_e": {"La27": 2.3, "N106": -1.34, "N109": -1.32, "N112": -1.33, "sum over the ligands": -2.08}, "gap_eV": {"r²SCAN+rVV10": 4.3, "HSE06-D3(BJ)": 5.76}, "band_edges_from_the_vacuum_eV": {"r²SCAN+rVV10": {"highest_filled": -6.03, "lowest_empty": -1.73}, "HSE06-D3(BJ)": {"highest_filled": -6.7, "lowest_empty": -0.94}}, "dipole_e_Å": 0.31, "positions_Å": "La7 6.13 -1.10 14.48; La14 2.21 -1.08 14.49; La19 8.32 2.32 14.45; La22 6.29 6.01 14.50; La27 4.11 2.44 14.56; F75 4.28 2.16 12.08; F83 1.87 1.43 13.38; F84 4.19 0.09 13.76; F85 1.92 3.60 15.11; F86 6.27 3.56 14.02; F96 3.73 4.50 13.25; N106 5.94 1.07 15.95; H107 6.76 1.06 16.56; H108 5.19 0.96 16.64; N109 2.72 0.84 16.08; H110 3.23 0.33 16.80; H111 2.02 1.36 16.61; N112 4.71 4.68 15.98; H113 5.36 4.14 16.54; H114 4.18 5.17 16.70"}, {"state": "NH₃", "formula": "NH₃", "bonded_neighbours_Å": {"H1": "N2 1.01"}, "bader_charges_e": {"H1": 0.35, "N2": -1.05}}, {"state": "HF", "formula": "HF", "bonded_neighbours_Å": {"H1": "F2 0.92"}, "bader_charges_e": {"H1": 0.72, "F2": -0.72}}, {"state": "the surface without its La atom and 3 F", "formula": "La₂₆F₇₈", "other_starts_relaxed_by_dft_lie_higher_by_eV": [0.05, 0.15], "bonded_neighbours_Å": {"F82": "La15 2.37, La26 2.47, La14 2.67", "F73": "La25 2.37, La26 2.58, La24 2.66", "F81": "La5 2.45, La24 2.46, La22 2.61", "F94": "La7 2.43, La19 2.55, La25 2.61", "F84": "La19 2.33, La22 2.37", "F83": "La7 2.31, La14 2.42", "F95": "La14 2.32, La15 2.37", "La15": "8 F at 2.37 to 2.96"}, "gap_eV": {"r²SCAN+rVV10": 6.39, "HSE06-D3(BJ)": 8.53}, "dipole_e_Å": 0.2, "positions_Å": "La15 0.14 2.26 14.46; F73 4.30 2.24 11.92; F81 4.04 4.77 13.41; F82 2.01 1.29 13.35; F83 4.10 -0.75 15.29; F84 -5.83 3.83 15.07; F94 6.53 1.07 13.49; F95 1.17 0.60 15.81"}, {"state": "La(NH₂)₃", "formula": "LaN₃H₆", "bonded_neighbours_Å": {"La1": "N5 2.28, N8 2.28, N2 2.28"}, "bader_charges_e": {"La1": 2.05, "N2": -1.35, "N5": -1.35, "N8": -1.35}, "homo_lumo_gap_eV": {"r²SCAN+rVV10": 3.85, "HSE06-D3(BJ)": 4.31}, "positions_Å": "La1 9.09 8.68 8.46; N2 10.83 9.12 7.05; H3 10.85 9.81 6.30; H4 11.74 8.67 7.03; N5 7.13 9.85 8.26; H6 6.29 9.73 8.82; H7 6.92 10.58 7.59; N8 9.29 7.06 10.05; H9 8.59 6.77 10.73; H10 10.10 6.47 10.23"}, {"state": "LaF₃", "formula": "LaF₃", "bonded_neighbours_Å": {"La1": "F2 2.10, F3 2.10, F4 2.10"}, "bader_charges_e": {"La1": 2.24, "F4": -0.75}}]}, "run_times": ["r²SCAN+rVV10 relaxation in our DFT code, with the learned potential PET-MAD choosing the steps, 15 runs (104 to 114 atoms): 36 to 228 s each on 16 vCPUs (AMD EPYC, Intel Xeon).", "r²SCAN+rVV10 single point in our DFT code, with a search for lower electronic states, 15 runs (104 to 114 atoms): 54 to 374 s each on 16 vCPUs (AMD EPYC, AMD EPYC 9755, Intel Xeon).", "search for low forms with the learned potential PET-MAD and D3(BJ), 9 runs (104 to 114 atoms): 1,138 to 3,701 s each on 16 vCPUs (AMD EPYC, Intel Xeon).", "search for low forms with the learned potential PET-MAD and D3(BJ) (108 atoms): 1,878 s on 32 vCPUs (AMD EPYC).", "rev-vdW-DF2 single point in our DFT code, with a search for lower electronic states, 5 runs (104 to 114 atoms): 42 to 97 s each on 16 vCPUs (AMD EPYC, Intel Xeon).", "RPBE single point in our DFT code, with a search for lower electronic states, 5 runs (104 to 114 atoms): 34 to 123 s each on 16 vCPUs (AMD EPYC, Intel Xeon).", "HSE06-D3(BJ) single point in our DFT code, with a search for lower electronic states, 4 runs (104 to 114 atoms): 15 to 18 s each on one H100.", "ωB97M-V single point in our DFT code, with a search for lower electronic states, 3 runs (104 to 108 atoms): 33 to 36 s each on one H200.", "ωB97M-V single point in our DFT code, with a search for lower electronic states, 2 runs (112 to 114 atoms): 47 s each on one H100.", "search for a molecule's low forms with the learned potential OrbMol-v2, 4 runs (2 to 10 atoms): 16 to 32 s each on 8 vCPUs (AMD EPYC).", "r²SCAN+rVV10 relaxation of a molecule in our DFT code, with the learned potential OrbMol-v2 choosing the steps, 4 runs (2 to 10 atoms): 12 to 85 s each on 16 vCPUs (AMD EPYC, Intel Xeon).", "r²SCAN+rVV10 single point of a molecule in our DFT code, with a search for lower electronic states, 4 runs (2 to 10 atoms): 30 to 89 s each on 8 vCPUs (AMD EPYC, AMD EPYC 9755, Intel Xeon).", "rev-vdW-DF2 single point of a molecule in our DFT code, with a search for lower electronic states, 4 runs (2 to 10 atoms): 18 to 52 s each on 8 vCPUs (AMD EPYC, Intel Xeon).", "RPBE single point of a molecule in our DFT code, with a search for lower electronic states, 4 runs (2 to 10 atoms): 9 to 29 s each on 8 vCPUs (AMD EPYC, AMD EPYC 9755, Intel Xeon).", "HSE06-D3(BJ) single point of a molecule in our DFT code, with a search for lower electronic states, 3 runs (2 to 4 atoms): 19 to 54 s each on 8 vCPUs (AMD EPYC, Intel Xeon).", "ωB97M-V single point of a molecule in our DFT code, with a search for lower electronic states, 3 runs (2 to 4 atoms): 66 to 191 s each on 8 vCPUs (AMD EPYC, Intel Xeon).", "HSE06-D3(BJ) single point of a molecule in our DFT code, with a search for lower electronic states (10 atoms): 11 s on one H100.", "ωB97M-V single point of a molecule in our DFT code, with a search for lower electronic states (10 atoms): 18 s on one H100.", "HSE06-D3(BJ) single point in our DFT code, with a search for lower electronic states (104 atoms): 16 s on one H200.", "r²SCAN+rVV10 single point of the bulk crystal in our DFT code, with a search for lower electronic states (24 atoms): 11 s on 16 vCPUs (AMD EPYC).", "rev-vdW-DF2 single point of the bulk crystal in our DFT code, with a search for lower electronic states (24 atoms): 9 s on 16 vCPUs (AMD EPYC).", "RPBE single point of the bulk crystal in our DFT code, with a search for lower electronic states (24 atoms): 9 s on 16 vCPUs (AMD EPYC).", "HSE06-D3(BJ) single point of the bulk crystal in our DFT code, with a search for lower electronic states (24 atoms): 364 s on 16 vCPUs (AMD EPYC).", "ωB97M-V single point of the bulk crystal in our DFT code, with a search for lower electronic states (24 atoms): 36 s on one H200."]}